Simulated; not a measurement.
{"formula": "Sc2GeI2", "space_group": "R-3m", "property": "relaxed structure and formation energy", "method": {"name": "r²SCAN+rVV10", "program": "our DFT code", "known_error": "On layered crystals in our tests, it missed measured formation enthalpies by 0.08 eV per atom and volumes by 1.9% on average. Its competing phases and elements may have used any of our builds. Put on one zero, their energies agreed within 0.13 meV per atom in nine of ten, but about one magnetic run in fifty ended in another state."}, "notes": ["A learned potential took the relaxation's first steps, and DFT finished it. No distortion of lower symmetry was looked for, except any that an order of spins or orbitals brings, so the crystal may be unstable against one.", "The values with spin–orbit coupling rest on a further run, with no atom moved. All the others leave it out. In our tests on six compounds, our DFT code and VASP differed by 0.01 eV per atom on average in the coupling's effect on the formation energy. The states at the Fermi level that it has with the coupling are averaged over about 0.1 eV.", "The hull is built from a list of measured and predicted phases of these elements, in the same method. Most of those were relaxed by a learned potential and then loosely by DFT, which in a few left the potential's cell as it was.", "In our tests the cohesive energies of 22 transition metals missed by 0.4 eV per atom on average, and a compound carries its elements' errors in proportion.", "Our list of phases has no other structure of this formula, so none was compared.", "With spin–orbit coupling a gap in r²SCAN+rVV10 is usually too narrow, so it needn't be nearer the real one than the gap without."], "caution": "Some of these results are doubtful; see the notes after them.", "structure": {"cell": {"a": 3.996, "c": 30.61}, "sites": [["Sc", "6c", 0, 0, 0.3807], ["Ge", "3a", 0, 0, 0], ["I", "6c", 0, 0, 0.2239]], "relaxed_in": "r²SCAN+rVV10", "before_relaxation": {"source": "a calculated one, made by putting other elements into a structure from the Materials Project or the Crystallography Open Database and relaxing it with the learned potential PET-OMat", "space_group": "R-3m", "cell": {"a": 4.014, "c": 32.764}, "sites": [["Sc", "6c", 0, 0, 0.3779], ["Ge", "3a", 0, 0, 0], ["I", "6c", 0, 0, 0.2301]]}}, "values": {"formation_energy_eV_per_atom": -1.256, "energy_above_hull_meV_per_atom": 0, "cohesive_energy_eV_per_atom": 4.34, "band_gap_eV": 0.16, "gap_is_direct": false, "least_direct_gap_eV": 0.84, "density_g_per_cm3": 4.9, "volume_Å3_per_atom": 28.23, "magnetic_order": "none", "formation_energy_with_spin_orbit_eV_per_atom": -1.246, "band_gap_with_spin_orbit_eV": 0.0, "states_at_fermi_level_with_spin_orbit_per_eV_per_atom": 0.03, "dimensions_of_bonding": 2, "is_polar": false, "nearest_neighbours_Å": {"Sc–Ge": 2.73, "Sc–I": 2.99}, "neighbours": {"Sc": "3 Ge at 2.73 Å and 3 I at 2.99 Å", "Ge": "6 Sc at 2.73 Å [octahedron, angles 86 to 94°]", "I": "3 Sc at 2.99 Å"}, "shortest_distances_of_other_pairs_Å": {"Sc–Sc": 3.71, "Ge–Ge": 4.0}, "lowest_mixture_of_other_formulas": [{"formula": "Sc5Ge4", "space_group": "Pnma", "share_of_atoms": 0.386, "formation_energy_eV_per_atom": -0.949, "structure_is_from": "the Materials Project"}, {"formula": "ScI3", "space_group": "R-3", "share_of_atoms": 0.343, "formation_energy_eV_per_atom": -1.437, "structure_is_by_analogy": true}, {"formula": "Sc7Ge2I10", "space_group": "C2/m", "share_of_atoms": 0.271, "formation_energy_eV_per_atom": -1.303, "structure_is_by_analogy": true}], "energy_above_that_mixture_meV_per_atom": -44}, "notes_on_the_results": {"notes": ["With a gap as narrow as this crystal's, r²SCAN+rVV10 can put the wrong valley lowest, as it does in Ge.", "Through its 3 I, Sc shares corners with 6 Sc (Sc–I–Sc 84°). That count leaves out Ge.", "The strongest bonds, judged by their lengths, form layers, and the shortest contact between those is I–I at 4.20 Å.", "The formation energy is relative to hcp Sc (ferromagnetic in r²SCAN+rVV10, unlike the real metal; the moments lower that metal by about 40 meV per Sc atom), diamond Ge and solid I₂.", "No moments survive from a start with parallel spins.", "The band gap is indirect, from Γ to the zone-boundary point k = (0.5, 0, 0.5). The least direct gap lies at the zone-boundary point k = (0.5, 0, 0.5). Here k is in the reciprocal axes of the conventional cell.", "With spin–orbit coupling any gap is at most 0.02 eV.", "In r²SCAN+rVV10, a gap as narrow as this crystal's is often half the real one, or less."]}, "run_times": {"relaxation_and_ground_state": ["Our DFT code, r²SCAN+rVV10 single point, 5 runs (5 atoms): from 4 s (100 k-points, light settings) to 8 s (392 k-points) on 4 vCPUs (AMD EPYC), summing to 32 s.", "Our DFT code, r²SCAN+rVV10 relaxation (5 atoms, 128 k-points, 6 steps): 10 s on 4 vCPUs (AMD EPYC).", "Our DFT code, r²SCAN+rVV10 relaxation (5 atoms, 338 k-points, 5 steps): 8 s on 16 vCPUs (AMD EPYC).", "Our DFT code, r²SCAN+rVV10 single point with band energies, 2 runs (5 atoms, 169 k-points): 4 s (bands at 8 k-points) and 9 s (bands at 89 k-points) on 4 vCPUs (AMD EPYC).", "Our DFT code, r²SCAN+rVV10+SOC single point with band energies (5 atoms, 100 k-points, bands at 8 k-points): 10 s on 4 vCPUs (AMD EPYC).", "Our DFT code, r²SCAN+rVV10+SOC single point with density of states (5 atoms, 169 k-points, 1,352-point k-mesh for the density of states): 38 s on 16 vCPUs (AMD EPYC).", "Together these used 17 vCPU-minutes."]}}